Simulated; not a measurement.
{"formula": "Zr2WSi2", "space_group": "P4/mbm", "property": "electric field gradients and quadrupole couplings", "method": {"name": "r²SCAN", "program": "dft", "known_error": "In our tests on 74 crystals, 83 quadrupole couplings of various elements lay typically 10% from the measured ones, and within 25% four times in five, though small ones can be far off."}, "notes": ["The gradients are for atoms at rest. Vzz is the tensor's principal value of largest size. A coupling is the size of eQVzz/h, for the isotope's tabulated quadrupole moment Q (Stone, IAEA, INDC(NDS)-0833, 2021).", "Spin–orbit coupling is left out, which can move the gradients at and beside W. In our tests it moved some heavy elements' by next to nothing, and Bi's in Bi₂Se₃ by over half.", "We haven't compared a gradient at W with measurement, so the known error doesn't cover it."], "caution": "Some of these results are doubtful; see the notes after them.", "values": {"sites": {"Zr": {"Vzz_1e21_V_per_m2": -4.63, "asymmetry": 0.79, "Vzz_axis": "at right angles to c", "isotope": "91Zr", "quadrupole_coupling_size_MHz": 19.7, "highest_NQR_line_MHz": 5.39}, "W": {"Vzz_1e21_V_per_m2": 12.5, "asymmetry": 0.0}, "Si": {"Vzz_1e21_V_per_m2": 2.03, "asymmetry": 0.17}}}, "structure": {"cell": {"a": 6.699, "c": 3.794}, "sites": [["Zr", "4g", 0.1748, 0.6748, 0], ["W", "2b", 0, 0, 0.5], ["Si", "4h", 0.372, 0.872, 0.5]], "relaxed_in": "r²SCAN", "starting_structure": "a calculated one from the Alexandria database"}, "ground_state": {"method": "r²SCAN", "program": "dft", "energy_above_hull_meV_per_atom": 27, "magnetic_order": "none"}, "notes_on_the_results": {"notes": ["At W and Si, a coarser mesh of k-points may change the gradient by up to a quarter, or by 0.04 × 10²¹ V/m² where it is small."]}, "run_times": {"this_property": ["r²SCAN single point with electric field gradients (10 atoms, 2,160 k-points): 15 s on 16 vCPUs (AMD EPYC).", "r²SCAN single point with electric field gradients (10 atoms, 1,078 k-points): 21 s on 4 vCPUs (AMD EPYC).", "Together these used 5.4 vCPU-minutes."]}}